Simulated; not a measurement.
{"formula": "BaIrCl6", "space_group": "C2/c", "property": "band gap", "method": {"name": "HSE06, without phonons or spin–orbit coupling", "program": "The DFT code (and the DFT code for the ground state's spin–orbit coupling)", "known_error": "In our one test on a magnet of a 4d or 5d metal HSE06's gap was about 2 eV wider than the measured one, and in 44 magnetic insulators of 3d metals it missed by 0.7 eV on average."}, "notes": ["Whether the gap is direct is judged in the zone of the magnetic cell, which is 4 times as large as the crystal's primitive cell and folds its bands.", "HSE06 with spin–orbit coupling isn't set up here for magnets.", "Spin–orbit coupling, which is left out, may change this gap.", "An atomic sphere holds only a third to three quarters of a 4d or 5d ion's spin.", "The remaining notes are on the crystal's structure and ground state.", "The ground state's two gaps alone don't show whether spin–orbit coupling has inverted the bands.", "The magnetic orders were compared without spin–orbit coupling, which is strong on Ir, and can change which is lowest.", "r²SCAN+rVV10 can choose the wrong magnetic order, or give one to a crystal that really has none."], "values": {"band_gap_eV": 1.25, "gap_type": "direct", "least_direct_gap_eV": 1.25, "band_gap_with_spin_orbit_eV": null, "sizes_of_the_largest_moments_within_atomic_spheres_μB": {"Ir": 0.56}}, "structure": {"cell": {"a": 9.436, "b": 8.256, "c": 10.804, "beta": 94.2}, "sites": [["Ba", "4e", 0, 0.5185, 0.25], ["Ir", "4c", 0.25, 0.25, 0], ["Cl", "8f", 0.0219, 0.1797, 0.9304], ["Cl", "8f", 0.187, 0.478, 0.5086], ["Cl", "8f", 0.1954, 0.2079, 0.2076]], "relaxed_in": "r²SCAN+rVV10", "starting_structure": "a calculated one from the Alexandria database"}, "ground_state": {"method": "r²SCAN+rVV10", "program": "The DFT code, and the DFT code for spin–orbit coupling, in r²SCAN's locally collinear form", "energy_above_hull_meV_per_atom": 0, "band_gap_eV": 0.23, "band_gap_with_spin_orbit_eV": 0.45, "magnetic_order": "antiferromagnetic"}, "notes_on_the_results": {"notes": ["The remaining notes are on the crystal's structure and ground state.", "Spin–orbit coupling takes the ground state's largest spin moment from 0.49 to 0.09 μB.", "The two runs' gaps are 0.45 eV with the coupling and 0.25 eV without it. The gap with the coupling is given as it stands, so its difference from the ground state's own gap includes the change of PAW data. With the coupling, single spins ended up to 20° from their starting order and axis, so its changes include that.", "With spin–orbit coupling, Ir's spin density can point many ways within each atom, and r²SCAN has no unique form for that. The run with it takes the locally collinear form, which follows the spin's direction at each point. The gap and Ir's spin can depend strongly on that choice, and on the code. The projected form, which is the DFT code's default and takes only the spin along one axis, tends to give narrower gaps, and the multicollinear form wider ones. None is known to be the most accurate."]}, "run_times": {"this_property": ["HSE06 single point with band energies, 2 runs (64 atoms, 2 k-points, spin-polarised): 4.6 min (bands at 3 k-points) and 6.7 min (bands at 5 k-points) on 32 vCPUs (Intel Xeon)."]}}